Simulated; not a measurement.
{"formula": "KCoMoCl6", "space_group": "C2", "property": "orbital make-up of the electronic states", "method": {"name": "r²SCAN+U+rVV10 (U = 2.3 eV on Co and 2.7 eV on Mo), with Löwdin's projections of the states", "program": "our DFT code", "known_error": "In our tests on eleven compounds of Cr to Ni, VASP's U, which acts on other orbitals than our DFT code's, gave the d states 1 to 9 points more of the valence edge, in one made the lowest empty state another band's, and moved the d states' centre up by up to 0.4 eV and the anion's p down by up to 0.6 in the five where those were compared, while another choice of orbitals often changes a share by 10 to 60% of itself."}, "notes": ["Our DFT code projects the states on free atoms' orbitals, made orthogonal by Löwdin's method, and our own script averages over energy, so counts and shares are approximate.", "A shell's centre is the mean energy of the middle 80% of its filled states, over all its element's atoms, and its marks are the means around their 10% and 90% points. Its count includes its share of the bonds, so a formally empty shell has one too.", "Energies are from the valence-band top, and states are counted down to −12 eV, or −17 for K 3p, Mo 4d and Cl 3p. A shell may have gaps between its marks, so its centre is a mean and needn't be a level. Weight in a distant band can pull a mark far out, and the centre too.", "The U lowers the filled states of the shell that it acts on and raises the empty ones, so these figures depend on its size.", "The shares of the highest filled and the lowest empty state are means over any states that are degenerate with them. Those within 0.3 eV can differ, since a flatter band nearby can outweigh that state.", "The rest of the states lies in shells that aren't named, such as most elements' outer s, or in no orbital, as between the atoms. Most metals' empty p shells aren't projected on, so their neighbours' counts and shares take in part of that weight.", "The remaining notes are on the crystal's structure and ground state.", "The crystal's structure is within 0.1 Å of space group P312.", "r²SCAN+U+rVV10 can choose the wrong magnetic order, or give one to a crystal that really has none.", "With a U, an order of the d orbitals can distort a crystal far more than it really does."], "caution": "The crystal's structure or ground state is in some doubt; see the notes after the results.", "structure": {"cell": {"a": 6.327, "b": 11.028, "c": 6.84, "beta": 90.1}, "sites": [["K", "2a", 0, 0, 0], ["Co", "2b", 0, 0.6669, 0.5], ["Mo", "2b", 0, 0.3338, 0.5], ["Cl", "4c", 0.1324, 0.5014, 0.706], ["Cl", "4c", 0.1787, 0.8182, 0.7035], ["Cl", "4c", 0.1827, 0.1813, 0.7047]], "relaxed_in": "r²SCAN+U+rVV10 (U = 2.3 eV on Co and 2.7 eV on Mo)", "starting_structure": "a calculated one from the Alexandria database"}, "values": {"filled_shells": {"K 3p": {"electrons_per_atom": 6.0, "centre_eV": -11.95, "lower_mark_eV": -12.0, "upper_mark_eV": -11.9}, "Co 3d": {"electrons_per_atom": 7.2, "centre_eV": -3.22, "lower_mark_eV": -5.0, "upper_mark_eV": -0.9}, "Mo 4d": {"electrons_per_atom": 4.5, "centre_eV": -2.58, "lower_mark_eV": null, "upper_mark_eV": -0.2}, "Cl 3p": {"electrons_per_atom": 5.5, "centre_eV": -2.41, "lower_mark_eV": -4.2, "upper_mark_eV": -0.9}}, "shares_within_0.3_eV_of_the_valence_band_top_percent": {"Cl 3p": 53, "Mo 4d": 40, "Co 3d": 4, "the rest": 2}, "shares_within_0.3_eV_of_the_conduction_band_bottom_percent": {"Co 3d": 93, "Cl 3p": 3, "Mo 4d": 1, "the rest": 2}, "shares_of_the_highest_filled_state_percent": {"Cl 3p": 56, "Mo 4d": 37, "Co 3d": 6, "the rest": 1}, "shares_of_the_lowest_empty_state_percent": {"Co 3d": 93, "Cl 3p": 3, "Mo 4d": 1, "the rest": 3}}, "ground_state": {"method": "r²SCAN+U+rVV10", "program": "our DFT code", "energy_above_hull_meV_per_atom": 13, "magnetic_order": "ferrimagnetic"}, "notes_on_the_results": {"notes": ["Part of Mo 4d lies far down, among the s bands, which pull its lower mark down to −6.4 eV, so that isn't given as a value.", "The highest energy at which K 3p holds most of the states is −11.89 eV, and the next band begins 6.80 eV above that.", "The remaining notes are on the crystal's structure and ground state.", "The crystal's relaxation began in space group P312 with 9 atoms in the primitive cell, and didn't keep that symmetry.", "The electrons with a U may settle in several states, and this is the lowest that a search found in this cell.", "The gap in r²SCAN+U+rVV10 may be too narrow, but a U on Mo or W can also open a gap in a crystal that is really a metal."]}, "run_times": {"this_property": ["Our DFT code, r²SCAN+U+rVV10 single point with density of states (9 atoms, 100 k-points, 800-point k-mesh for the density of states, spin-polarised): 1.8 min on 16 vCPUs (Intel Xeon)."]}}